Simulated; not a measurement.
{"formula": "Ca2NiRhO6", "space_group": "C2/m", "property": "refractive index and optical absorption", "method": {"name": "r²SCAN+U by independent particles, moved to HSE06's gap, without excitons, local fields, phonons or spin–orbit coupling", "program": "dft", "known_error": "We have no test on magnets, and in our tests on 54 other crystals with direct gaps over 1.2 eV, it missed the refractive index measured below the gap by 3% on average."}, "notes": ["The onsets share the error of HSE06's gap. In our tests on 44 magnetic insulators of 3d metals, HSE06 missed the measured gap, mostly an edge of absorption, by 0.7 eV on average, and was usually too wide.", "The remaining notes are on the crystal's structure and ground state.", "r²SCAN+U can choose the wrong magnetic order, or give one to a crystal that really has none."], "caution": "Some of these results are doubtful; see the notes after them.", "structure": {"cell": {"a": 9.334, "b": 5.391, "c": 5.475, "beta": 125.25}, "sites": [["Ca", "4i", 0.25, 0, 0.7354], ["Ni", "2a", 0, 0, 0], ["Rh", "2d", 0, 0.5, 0.5], ["O", "4i", 0.2575, 0, 0.1607], ["O", "8j", 0.0537, 0.2527, 0.3109]], "relaxed_in": "r²SCAN+U (U = 2.4 eV on Ni)", "starting_structure": "a calculated one from the Alexandria database"}, "values": {"refractive_index_at_long_wavelengths": 3.36, "electronic_permittivity": 11.3, "refractive_index_at_589_nm": 2.87, "refractive_index_at_589_nm_by_polarisation": {"along b": 2.58, "along a": 2.89, "perpendicular to the ab plane": 3.18}, "birefringence_at_long_wavelengths": 0.179, "birefringence_at_589_nm": 0.598, "abbe_number": null, "onset_of_direct_absorption_at_1_per_μm_eV": 1.01, "onset_above_band_gap_eV": 0.0, "onset_of_direct_absorption_at_10_per_μm_eV": 1.3, "direct_absorption_at_589_nm_per_μm": 53, "efficiency_of_an_ideal_solar_cell_0.5_μm_thick_by_direct_absorption_percent": 31.2}, "ground_state": {"method": "r²SCAN+U", "program": "dft", "energy_above_hull_meV_per_atom": 47, "magnetic_order": "antiferromagnetic"}, "notes_on_the_results": {"notes": ["Every transition is moved up by 0.64 eV, which makes the least direct gap 1.01 eV, as in HSE06. That is also its band gap.", "The transition across r²SCAN+U's least direct gap is weak: its Kane energy 2|p|²/m is 0.03 eV, as a mean over polarisations. That is summed over the 2 transitions within about 0.03 eV of the lowest. No transition at that point up to 3.0 eV higher has a mean Kane energy of 1 eV.", "Some polarisation reaches 1 per μm at 1.01 eV, and at 1.24 eV all of them do, a spread of 0.23 eV. The first polarisation lies along b and the last at 15° from c, 90° apart.", "Up to 8 eV, the mean ε₂, smoothed, has peaks of 16 at 1.9 eV and 6.6 at 4.5 eV.", "Light of 589 nm lies above the direct gap, so the index there is the real part of a complex one, which we haven't tested and which can change fast with the wavelength. The mean index doesn't rise from 656 nm to 486, where it is 3.46 and 1.68, so it has no Abbe number.", "Sunlight (AM1.5G) offers 47.9 mA/cm² above the band gap of 1.01 eV, of which a film 500 nm thick on a mirror, with no reflection at its front, absorbs 47.3. With only the radiative loss of a perfect absorber with that gap, a film's efficiency would be 31.2%. That is as uncertain as the absorption near the edge.", "The shift exceeds the gap that it corrects, so the strength of the absorption near the edge is uncertain. Where that absorption is strong, the index is uncertain too, even at long wavelengths. In a magnet one shift for all transitions is crude, and those within an ion's own shell, which colour many such crystals, are missing. Its magnetic order, with its orbitals, has less symmetry than the given structure, and so adds to any difference between polarisations. Domains, or warmth, would average that part out.", "HSE06 can hold up moments and open a false gap in a compound of a 4d or 5d metal that is really a metal, as many ruthenates and molybdates are.", "The remaining notes are on the crystal's structure and ground state.", "Another structure of this formula, one from Alexandria in space group P2_1/c, lies 24 meV per atom below the crystal.", "In its magnetic order, a distortion shifts atoms by up to 0.03 Å, which is averaged out in the structure that is given.", "The crystal has moments on Rh, which has no U, and in our tests on such compounds the gap in r²SCAN+U was typically a third of HSE06's.", "The ground state leaves out spin–orbit coupling, which is strong on Rh, and can change or remove the moments, and with them the order and any gap."]}, "run_times": {"this_property": ["HSE06 single point with band energies (20 atoms, 32 k-points, bands at 2 k-points, spin-polarised): 83 s on 16 vCPUs (AMD EPYC).", "r²SCAN+U single point with independent-particle optics, 2 runs (20 atoms, 196 k-points, spin-polarised): 59 s (1 k-point for the optics, 63 empty bands) and 19 min (93 empty bands) on 16 vCPUs (AMD EPYC).", "Together these used 5.6 vCPU-hours."]}}